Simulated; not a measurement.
{"material": "WN on InGaAs₂(110)", "family": "metallic compounds on III–V and II–VI semiconductors", "design": {"semiconductor": "InGaAs2", "face": "(110)", "contact": "WN"}, "name": "WN on InGaAs₂(110)", "semiconductor": "InGaAs2", "semiconductor_face": "(110)", "contact": "WN", "contact_structure": "WC type", "contact_space_group": "P-6m2", "spin": "none, so any magnetic order is left out", "terminating_element": null, "segregated_element": null, "method": "Periodic cells of alternating semiconductor and contact, each with two interfaces and its own orientation of the contact, which takes the strain. The learned potential PET-MAD chose each cell's endings and arrangement. Our DFT code then relaxed all but the semiconductor's middle in r²SCAN (PAW, 480 eV). A barrier joins r²SCAN's Fermi level to the bulk's HSE06 band edges through the electrostatic potential in that middle, with spin–orbit coupling in the valence edge. It and the interface energy are means of the cell's two interfaces. The interface energy is against the bulk semiconductor and the strained contact, whose strain energy is the learned potential's, at the chemical potentials given, which are in the middle of any range that is left free, and against the pure element for any added atoms. That with no reservoir has each cell at the potentials that favour it least, of those that the two crystals allow with the difference between the two mixed elements held as given. A relaxation has settled once its forces are under 0.12 eV/Å and the next step promises under 0.03 eV, or once they are under 0.35 eV/Å and two steps have gained under 0.03 eV.", "check_against_measurements": {"summary": "This method failed its comparison with measurements on such contacts. Against 47 published barriers of cleanly laid contacts on III–V crystals, nearly all pure metals and two on an antimony-covered face, it was 0.30 eV off (root mean square), and 0.19 eV too low on average. The difference between two contacts on one crystal was 0.22 eV off, which is worse than the 0.17 eV of predicting none, though the difference between two semiconductors under one metal did beat that. These compounds, the ordered alloys and interface energies are unchecked. So these values are this method's, and aren't known to be a real contact's.", "properties": {}}, "notes": ["arsenic's chemical potential is against its layers as r²SCAN relaxed them, which lie much further apart than in grey arsenic", "every interface is clean and at 0 K; the search lets the outer 3 to 4 Å of each crystal mix, which for a reactive metal can take up most or all of the contact, as that may be only 11 Å thick", "the search is short and can miss the lowest arrangement, and the barriers have no image lowering or band bending", "the k-mesh is shifted to leave out the zone's centre, so states at a band's very edge aren't sampled; a negative barrier means that the Fermi level lies in the band, and its size is rough", "VASP supplied the band edges' small steps from the k-mesh to the true extrema, and the spin–orbit shift", "the two mixed elements' chemical potentials differ as the energies of formation of InAs and GaAs do, or as nearly as the contact allows", "InGaAs₂ is an ordered crystal, which stands for the alloy with equal parts"], "caution": "Some of these results are doubtful; see the notes after them.", "electron_barrier_eV": -0.3, "hole_barrier_eV": 0.82, "hse06_band_gap_eV": 0.52, "interface_energy_J_per_m2": -0.63, "interface_energy_with_no_reservoir_J_per_m2": -0.29, "values_are": "means over the cells", "cells_without_a_result": 0, "barrier_standard_error_eV": 0.14, "barrier_standard_error_is": "from these cells' scatter", "chemical_potentials_against_the_elements_eV": {"In": -0.36, "Ga": -0.49, "As": -0.36, "W": -0.16, "N": -0.16}, "cells": [{"contact_face": "(0001)", "contact_strains_percent": [0.4, -5.1], "area_angstrom2": 73.8, "formula": "As37Ga23In18N55W44", "electron_barrier_eV": -0.54, "hole_barrier_eV": 1.06, "interface_energy_J_per_m2": -0.71, "k_mesh": [4, 4, 1], "largest_force_eV_per_angstrom": 0.117, "relaxation_settled": true, "thickest_mixed_layer_angstrom": 0.0, "contact_atoms": 99, "contact_atoms_over_3.6_angstrom_from_the_semiconductors": 59, "structure_from_the_learned_potential": {"lattice_angstrom": [[4.154, 5.92, 0.0], [-8.308, 5.92, 0.0], [1.487, 1.081, 39.538]], "species": ["N", "N", "N", "N", "N", "N", "N", "N", "N", "N", "N", "W", "W", "W", "W", "W", "W", "W", "W", "W", "W", "W", "N", "N", "N", "N", "N", "N", "N", "N", "N", "N", "N", "Ga", "Ga", "Ga", "Ga", "As", "As", "As", "As", "As", "In", "In", "In", "Ga", "Ga", "Ga", "As", "As", "As", "As", "In", "As", "In", "As", "In", "Ga", "As", "Ga", "As", "Ga", "As", "As", "In", "As", "In", "As", "In", "Ga", "As", "Ga", "As", "Ga", "As", "As", "In", "As", "In", "As", "In", "Ga", "As", "Ga", "As", "Ga", "As", "As", "As", "As", "In", "In", "In", "Ga", "Ga", "Ga", "As", "As", "As", "As", "In", "As", "In", "As", "In", "Ga", "As", "As", "Ga", "Ga", "Ga", "N", "N", "N", "N", "N", "N", "N", "N", "N", "N", "N", "W", "W", "W", "W", "W", "W", "W", "W", "W", "W", "W", "N", "N", "N", "N", "N", "N", "N", "N", "N", "N", "N", "W", "W", "W", "W", "W", "W", "W", "W", "W", "W", "W", "N", "N", "N", "N", "N", "N", "N", "N", "N", "N", "N", "W", "W", "W", "W", "W", "W", "W", "W", "W", "W", "W"], "cartesian_positions_angstrom": [[-0.289, 8.807, -15.829], [-5.187, 8.273, -15.838], [-7.46, 6.651, -15.83], [-4.805, 5.605, -15.816], [2.741, 5.053, -15.822], [-2.15, 4.503, -15.804], [0.105, 6.122, -15.797], [0.472, 3.439, -15.808], [-2.907, 9.905, -15.793], [-2.539, 7.213, -15.77], [-1.791, 1.84, -15.766], [-6.823, 8.093, -14.429], [-3.795, 4.334, -14.41], [-4.548, 9.716, -14.385], [3.38, 6.497, -14.368], [-1.532, 5.945, -14.338], [0.717, 7.575, -14.334], [-6.428, 5.422, -14.316], [-4.17, 7.04, -14.322], [1.124, 4.862, -14.322], [-1.899, 8.679, -14.292], [-1.16, 3.263, -14.253], [-5.231, 8.283, -13.131], [-0.269, 8.854, -13.099], [0.086, 6.092, -13.094], [2.774, 5.032, -13.105], [-4.785, 5.574, -13.083], [0.511, 3.392, -13.075], [-2.234, 4.52, -13.056], [-2.984, 9.942, -13.05], [-2.514, 7.227, -13.048], [-1.826, 1.784, -13.034], [-7.461, 6.653, -13.019], [-4.12, 11.146, -11.739], [-6.72, 8.196, -11.738], [-3.679, 4.92, -11.624], [0.068, 6.26, -11.162], [-2.306, 6.992, -11.186], [2.347, 7.228, -11.194], [-4.153, 10.473, -9.363], [-4.216, 4.363, -9.308], [0.046, 4.663, -9.269], [-6.27, 8.913, -9.315], [-2.189, 8.831, -9.327], [-1.978, 3.063, -9.278], [-4.156, 5.899, -7.285], [-4.147, 11.874, -7.25], [0.019, 5.955, -7.21], [-6.213, 7.28, -7.303], [2.106, 7.298, -7.273], [-2.094, 7.249, -7.259], [-4.154, 4.557, -5.193], [-2.077, 8.88, -5.193], [-4.154, 10.478, -5.193], [-6.231, 8.88, -5.193], [0.0, 4.557, -5.193], [-2.077, 2.96, -5.193], [-4.154, 5.92, -3.116], [-2.077, 7.283, -3.116], [-8.308, 5.92, -3.116], [-6.231, 7.283, -3.116], [0.0, 5.92, -3.116], [2.077, 7.283, -3.116], [-4.154, 4.557, -1.038], [-2.077, 8.88, -1.038], [-4.154, 10.478, -1.038], [-6.231, 8.88, -1.038], [0.0, 4.557, -1.038], [-2.077, 2.96, -1.038], [-4.154, 5.92, 1.038], [-2.077, 7.283, 1.038], [-8.308, 5.92, 1.038], [-6.231, 7.283, 1.038], [0.0, 5.92, 1.038], [2.077, 7.283, 1.038], [-4.154, 4.557, 3.116], [-2.077, 8.88, 3.116], [-4.154, 10.478, 3.116], [-6.231, 8.88, 3.116], [0.0, 4.557, 3.116], [-2.077, 2.96, 3.116], [-4.154, 5.92, 5.193], [-2.077, 7.283, 5.193], [-8.308, 5.92, 5.193], [-6.231, 7.283, 5.193], [0.0, 5.92, 5.193], [2.077, 7.283, 5.193], [-4.143, 10.474, 7.248], [-0.02, 4.54, 7.286], [-4.156, 4.56, 7.296], [-6.228, 8.897, 7.247], [-2.071, 8.874, 7.272], [-2.1, 2.951, 7.264], [-4.137, 11.874, 9.27], [-4.154, 5.967, 9.339], [-0.013, 5.89, 9.369], [-6.21, 7.308, 9.334], [2.05, 7.238, 9.331], [-2.063, 7.285, 9.391], [-4.125, 10.589, 11.338], [-6.147, 8.981, 11.346], [-0.073, 4.365, 11.393], [-2.132, 8.92, 11.402], [-4.165, 4.554, 11.438], [-2.202, 2.914, 11.382], [0.063, 0.341, 13.238], [1.852, 7.018, 13.27], [-5.968, 7.23, 13.267], [0.482, 4.967, 13.696], [-4.116, 5.222, 13.82], [-2.568, 8.191, 13.824], [-3.312, 6.656, 15.098], [-5.99, 7.709, 15.112], [1.632, 7.238, 15.139], [-2.989, 4.024, 15.137], [1.909, 4.528, 15.138], [-3.652, 9.314, 15.153], [-0.284, 2.936, 15.189], [-0.637, 5.582, 15.167], [-4.079, 12.016, 15.172], [-5.54, 5.036, 15.184], [-1.083, 8.286, 15.216], [-5.325, 9.188, 16.331], [-1.907, 2.763, 16.388], [-3.038, 10.786, 16.398], [-2.282, 5.427, 16.399], [-0.024, 7.045, 16.411], [0.707, 1.658, 16.413], [2.614, 5.95, 16.421], [-4.937, 6.502, 16.446], [-4.556, 3.801, 16.47], [-2.676, 8.098, 16.51], [0.349, 4.339, 16.494], [-5.958, 7.765, 17.844], [1.604, 7.219, 17.864], [-2.918, 3.992, 17.884], [-4.063, 12.046, 17.877], [-3.696, 9.364, 17.886], [-5.579, 5.058, 17.904], [1.992, 4.51, 17.887], [-0.662, 5.611, 17.906], [-3.317, 6.656, 17.914], [-0.302, 2.894, 17.918], [-1.044, 8.278, 17.926], [-5.302, 9.191, 19.304], [2.621, 5.976, 19.336], [-0.004, 7.044, 19.352], [-2.673, 8.123, 19.38], [0.743, 1.66, 19.332], [-1.92, 2.735, 19.338], [-4.542, 3.82, 19.37], [-3.048, 10.81, 19.335], [0.356, 4.359, 19.375], [-2.279, 5.427, 19.341], [-4.941, 6.515, 19.356], [-5.962, 7.749, 20.792], [1.976, 4.522, 20.796], [-0.665, 5.598, 20.823], [-3.314, 6.672, 20.822], [-4.07, 12.056, 20.796], [1.599, 7.211, 20.819], [-1.043, 8.286, 20.821], [-3.692, 9.365, 20.811], [-0.292, 2.906, 20.814], [-2.933, 3.98, 20.815], [-5.579, 5.057, 20.815], [-5.327, 9.199, 22.229], [2.609, 5.966, 22.275], [-0.028, 7.051, 22.287], [-2.654, 8.122, 22.288], [0.718, 1.672, 22.26], [-1.906, 2.736, 22.278], [-4.572, 3.812, 22.298], [-3.039, 10.819, 22.255], [0.357, 4.347, 22.309], [-2.292, 5.434, 22.257], [-4.935, 6.504, 22.279]]}, "structure_relaxed_in_r2scan": {"lattice_angstrom": [[4.154, 5.92, 0.0], [-8.308, 5.92, 0.0], [1.505, 1.074, 39.556]], "species": ["N", "N", "N", "N", "N", "N", "N", "N", "N", "N", "N", "W", "W", "W", "W", "W", "W", "W", "W", "W", "W", "W", "N", "N", "N", "N", "N", "N", "N", "N", "N", "N", "N", "Ga", "Ga", "Ga", "Ga", "As", "As", "As", "As", "As", "In", "In", "In", "Ga", "Ga", "Ga", "As", "As", "As", "As", "In", "As", "In", "As", "In", "Ga", "As", "Ga", "As", "Ga", "As", "As", "In", "As", "In", "As", "In", "Ga", "As", "Ga", "As", "Ga", "As", "As", "In", "As", "In", "As", "In", "Ga", "As", "Ga", "As", "Ga", "As", "As", "As", "As", "In", "In", "In", "Ga", "Ga", "Ga", "As", "As", "As", "As", "In", "As", "In", "As", "In", "Ga", "As", "As", "Ga", "Ga", "Ga", "N", "N", "N", "N", "N", "N", "N", "N", "N", "N", "N", "W", "W", "W", "W", "W", "W", "W", "W", "W", "W", "W", "N", "N", "N", "N", "N", "N", "N", "N", "N", "N", "N", "W", "W", "W", "W", "W", "W", "W", "W", "W", "W", "W", "N", "N", "N", "N", "N", "N", "N", "N", "N", "N", "N", "W", "W", "W", "W", "W", "W", "W", "W", "W", "W", "W"], "cartesian_positions_angstrom": [[-0.299, 8.816, -15.798], [-5.173, 8.282, -15.775], [-7.463, 6.66, -15.794], [-4.806, 5.614, -15.801], [2.723, 5.069, -15.781], [-2.136, 4.527, -15.745], [0.118, 6.13, -15.713], [0.453, 3.458, -15.749], [-2.904, 9.904, -15.746], [-2.538, 7.239, -15.684], [-1.788, 1.865, -15.716], [-6.814, 8.107, -14.438], [-3.79, 4.35, -14.427], [-4.545, 9.727, -14.378], [3.379, 6.509, -14.363], [-1.516, 5.958, -14.32], [0.729, 7.596, -14.316], [-6.429, 5.432, -14.324], [-4.177, 7.056, -14.303], [1.125, 4.884, -14.293], [-1.902, 8.697, -14.246], [-1.155, 3.28, -14.236], [-5.227, 8.302, -13.113], [-0.259, 8.885, -13.069], [0.096, 6.123, -13.069], [2.786, 5.047, -13.095], [-4.784, 5.59, -13.081], [0.519, 3.413, -13.057], [-2.232, 4.528, -13.055], [-2.985, 9.97, -13.034], [-2.524, 7.238, -13.016], [-1.806, 1.808, -13.011], [-7.458, 6.66, -13.018], [-4.15, 11.194, -11.7], [-6.719, 8.196, -11.784], [-3.712, 4.759, -11.677], [0.05, 6.321, -11.149], [-2.355, 6.917, -11.171], [2.347, 7.254, -11.174], [-4.154, 10.444, -9.337], [-4.228, 4.374, -9.311], [0.076, 4.68, -9.263], [-6.272, 8.864, -9.338], [-2.184, 8.788, -9.362], [-1.967, 3.098, -9.263], [-4.156, 5.894, -7.294], [-4.154, 11.853, -7.264], [0.024, 5.956, -7.216], [-6.221, 7.268, -7.281], [2.11, 7.309, -7.274], [-2.09, 7.25, -7.258], [-4.154, 4.557, -5.193], [-2.077, 8.88, -5.193], [-4.154, 10.478, -5.193], [-6.231, 8.88, -5.193], [0.0, 4.557, -5.193], [-2.077, 2.96, -5.193], [-4.154, 5.92, -3.116], [-2.077, 7.283, -3.116], [-8.308, 5.92, -3.116], [-6.231, 7.283, -3.116], [0.0, 5.92, -3.116], [2.077, 7.283, -3.116], [-4.154, 4.557, -1.038], [-2.077, 8.88, -1.038], [-4.154, 10.478, -1.038], [-6.231, 8.88, -1.038], [0.0, 4.557, -1.038], [-2.077, 2.96, -1.038], [-4.154, 5.92, 1.038], [-2.077, 7.283, 1.038], [-8.308, 5.92, 1.038], [-6.231, 7.283, 1.038], [0.0, 5.92, 1.038], [2.077, 7.283, 1.038], [-4.154, 4.557, 3.116], [-2.077, 8.88, 3.116], [-4.154, 10.478, 3.116], [-6.231, 8.88, 3.116], [0.0, 4.557, 3.116], [-2.077, 2.96, 3.116], [-4.154, 5.92, 5.193], [-2.077, 7.283, 5.193], [-8.308, 5.92, 5.193], [-6.231, 7.283, 5.193], [0.0, 5.92, 5.193], [2.077, 7.283, 5.193], [-4.14, 10.483, 7.242], [-0.017, 4.542, 7.279], [-4.155, 4.562, 7.282], [-6.223, 8.894, 7.26], [-2.072, 8.872, 7.282], [-2.098, 2.942, 7.283], [-4.124, 11.872, 9.278], [-4.16, 5.944, 9.346], [-0.007, 5.885, 9.373], [-6.201, 7.32, 9.343], [2.062, 7.236, 9.342], [-2.069, 7.267, 9.369], [-4.085, 10.602, 11.333], [-6.125, 9.014, 11.345], [-0.075, 4.378, 11.393], [-2.121, 8.87, 11.418], [-4.161, 4.536, 11.415], [-2.192, 2.886, 11.422], [0.054, 0.403, 13.223], [1.812, 6.96, 13.257], [-5.957, 7.247, 13.249], [0.468, 4.854, 13.73], [-4.134, 5.259, 13.787], [-2.554, 8.191, 13.86], [-3.299, 6.66, 15.091], [-5.961, 7.729, 15.081], [1.629, 7.249, 15.107], [-2.983, 4.048, 15.122], [1.921, 4.538, 15.118], [-3.628, 9.333, 15.126], [-0.271, 2.958, 15.156], [-0.631, 5.598, 15.157], [-4.057, 12.044, 15.142], [-5.517, 5.047, 15.174], [-1.068, 8.304, 15.197], [-5.309, 9.207, 16.297], [-1.899, 2.776, 16.345], [-3.026, 10.805, 16.367], [-2.273, 5.435, 16.401], [-0.024, 7.058, 16.392], [0.725, 1.677, 16.385], [2.64, 5.962, 16.395], [-4.925, 6.51, 16.439], [-4.546, 3.811, 16.466], [-2.659, 8.108, 16.513], [0.364, 4.35, 16.497], [-5.939, 7.789, 17.777], [1.617, 7.237, 17.788], [-2.906, 3.992, 17.838], [-4.033, 12.052, 17.792], [-3.703, 9.385, 17.809], [-5.583, 5.072, 17.863], [2.022, 4.528, 17.801], [-0.658, 5.615, 17.872], [-3.306, 6.666, 17.881], [-0.296, 2.899, 17.863], [-1.022, 8.28, 17.865], [-5.293, 9.192, 19.237], [2.576, 5.999, 19.357], [0.012, 7.037, 19.306], [-2.74, 8.133, 19.415], [0.768, 1.665, 19.308], [-1.961, 2.703, 19.317], [-4.556, 3.841, 19.376], [-3.054, 10.781, 19.301], [0.309, 4.349, 19.403], [-2.276, 5.425, 19.322], [-5.007, 6.525, 19.382], [-6.005, 7.724, 20.869], [1.971, 4.492, 20.739], [-0.677, 5.585, 20.849], [-3.344, 6.668, 20.823], [-4.082, 12.048, 20.743], [1.582, 7.185, 20.893], [-1.054, 8.262, 20.753], [-3.702, 9.338, 20.891], [-0.336, 2.893, 20.786], [-2.959, 3.973, 20.797], [-5.598, 5.045, 20.854], [-5.383, 9.199, 22.207], [2.609, 5.94, 22.341], [-0.086, 7.066, 22.265], [-2.622, 8.13, 22.343], [0.665, 1.661, 22.256], [-1.889, 2.742, 22.287], [-4.603, 3.767, 22.348], [-3.063, 10.837, 22.264], [0.364, 4.347, 22.369], [-2.324, 5.421, 22.252], [-4.944, 6.494, 22.317]]}}, {"contact_face": "(0001)", "contact_strains_percent": [0.4, -5.1], "area_angstrom2": 73.8, "formula": "As37Ga20In19N55W44", "electron_barrier_eV": -0.31, "hole_barrier_eV": 0.83, "interface_energy_J_per_m2": -0.56, "rough_electron_barriers_at_the_semiconductors_upper_and_lower_faces_from_the_field_in_its_middle_eV": [-0.01, -0.61], "k_mesh": [4, 4, 1], "largest_force_eV_per_angstrom": 0.113, "relaxation_settled": true, "thickest_mixed_layer_angstrom": 0.0, "contact_atoms": 99, "contact_atoms_over_3.6_angstrom_from_the_semiconductors": 61, "structure_from_the_learned_potential": {"lattice_angstrom": [[4.154, 5.92, 0.0], [-8.308, 5.92, 0.0], [-0.053, -2.845, 38.909]], "species": ["N", "N", "N", "N", "N", "N", "N", "N", "N", "N", "N", "W", "W", "W", "W", "W", "W", "W", "W", "W", "W", "W", "N", "N", "N", "N", "N", "N", "N", "N", "N", "N", "N", "Ga", "Ga", "In", "As", "Ga", "As", "As", "As", "In", "As", "In", "In", "Ga", "Ga", "Ga", "As", "As", "As", "As", "In", "As", "In", "As", "In", "Ga", "As", "Ga", "As", "Ga", "As", "As", "In", "As", "In", "As", "In", "Ga", "As", "Ga", "As", "Ga", "As", "As", "In", "As", "In", "As", "In", "Ga", "As", "Ga", "As", "Ga", "As", "As", "As", "As", "In", "In", "In", "Ga", "Ga", "Ga", "As", "As", "As", "In", "As", "As", "As", "In", "In", "As", "As", "Ga", "Ga", "N", "N", "N", "N", "N", "N", "N", "N", "N", "N", "N", "W", "W", "W", "W", "W", "W", "W", "W", "W", "W", "W", "N", "N", "N", "N", "N", "N", "N", "N", "N", "N", "N", "W", "W", "W", "W", "W", "W", "W", "W", "W", "W", "W", "N", "N", "N", "N", "N", "N", "N", "N", "N", "N", "N", "W", "W", "W", "W", "W", "W", "W", "W", "W", "W", "W"], "cartesian_positions_angstrom": [[-5.691, 4.979, -15.922], [-3.406, 6.61, -15.909], [-3.04, 3.894, -15.892], [-0.396, 2.836, -15.87], [1.872, 4.446, -15.87], [-0.774, 5.519, -15.871], [-3.812, 9.285, -15.879], [-1.149, 8.2, -15.88], [-6.068, 7.662, -15.878], [1.508, 7.155, -15.857], [-4.189, 11.969, -15.849], [-4.053, 5.153, -14.512], [0.866, 5.704, -14.438], [-2.167, 9.45, -14.456], [-6.699, 6.212, -14.43], [1.222, 3.004, -14.411], [-4.443, 7.832, -14.426], [-1.426, 4.08, -14.4], [-1.779, 6.752, -14.404], [-1.014, 1.406, -14.388], [0.473, 8.4, -14.364], [-4.826, 10.517, -14.358], [-5.646, 4.961, -13.21], [-1.159, 8.217, -13.177], [-4.147, 11.962, -13.15], [-0.735, 5.514, -13.155], [-3.779, 9.258, -13.165], [-3.102, 3.973, -13.143], [1.809, 4.444, -13.125], [-6.068, 7.658, -13.141], [-0.368, 2.89, -13.116], [1.544, 7.16, -13.115], [-3.437, 6.567, -13.128], [0.242, 4.469, -11.808], [-4.299, 5.219, -11.771], [-2.707, 8.094, -11.564], [-6.066, 7.25, -11.283], [-0.066, 0.349, -11.219], [1.668, 6.837, -11.243], [-4.055, 4.572, -9.391], [-0.063, 4.342, -9.362], [-2.144, 2.813, -9.467], [-4.106, 10.621, -9.272], [-6.11, 8.992, -9.306], [-2.043, 9.046, -9.104], [0.007, 5.895, -7.285], [-4.158, 5.958, -7.249], [-4.167, 11.895, -7.203], [-6.212, 7.307, -7.294], [2.042, 7.276, -7.285], [-2.056, 7.255, -7.254], [-4.154, 4.557, -5.193], [-2.077, 8.88, -5.193], [-4.154, 10.478, -5.193], [-6.231, 8.88, -5.193], [0.0, 4.557, -5.193], [-2.077, 2.96, -5.193], [-4.154, 5.92, -3.116], [-2.077, 7.283, -3.116], [-8.308, 5.92, -3.116], [-6.231, 7.283, -3.116], [0.0, 5.92, -3.116], [2.077, 7.283, -3.116], [-4.154, 4.557, -1.038], [-2.077, 8.88, -1.038], [-4.154, 10.478, -1.038], [-6.231, 8.88, -1.038], [0.0, 4.557, -1.038], [-2.077, 2.96, -1.038], [-4.154, 5.92, 1.038], [-2.077, 7.283, 1.038], [-8.308, 5.92, 1.038], [-6.231, 7.283, 1.038], [0.0, 5.92, 1.038], [2.077, 7.283, 1.038], [-4.154, 4.557, 3.116], [-2.077, 8.88, 3.116], [-4.154, 10.478, 3.116], [-6.231, 8.88, 3.116], [0.0, 4.557, 3.116], [-2.077, 2.96, 3.116], [-4.154, 5.92, 5.193], [-2.077, 7.283, 5.193], [-8.308, 5.92, 5.193], [-6.231, 7.283, 5.193], [0.0, 5.92, 5.193], [2.077, 7.283, 5.193], [-4.155, 10.447, 7.212], [-4.129, 4.469, 7.215], [-0.029, 4.591, 7.264], [-6.256, 8.91, 7.216], [-2.04, 2.874, 7.369], [-2.096, 8.829, 7.37], [-4.182, 11.863, 9.193], [0.026, 6.128, 9.208], [-4.104, 5.81, 9.248], [-6.194, 7.193, 9.221], [-2.15, 7.306, 9.604], [2.128, 7.391, 9.614], [-6.199, 9.196, 10.9], [-0.103, 4.571, 11.111], [-4.119, 4.16, 11.219], [-3.899, 10.323, 11.228], [-1.98, 8.516, 12.162], [-1.984, 3.078, 12.439], [3.713, 6.299, 12.595], [-6.486, 7.296, 12.656], [-4.797, 5.55, 13.014], [0.473, 5.538, 13.199], [-1.578, 8.079, 14.37], [1.074, 6.952, 14.448], [-0.845, 2.69, 14.446], [3.767, 5.926, 14.45], [-3.84, 6.438, 14.456], [-6.045, 4.861, 14.466], [-3.413, 3.762, 14.475], [-1.118, 5.371, 14.476], [1.43, 4.338, 14.494], [-4.203, 9.138, 14.486], [-6.487, 7.542, 14.495], [-2.194, 6.627, 15.646], [0.058, 8.234, 15.67], [-5.218, 10.381, 15.694], [-2.575, 9.312, 15.669], [0.795, 2.87, 15.719], [2.696, 7.165, 15.715], [-1.819, 3.931, 15.733], [-4.835, 7.707, 15.735], [-7.099, 6.076, 15.752], [-4.446, 4.993, 15.776], [0.44, 5.549, 15.852], [-1.568, 8.06, 17.144], [3.71, 5.908, 17.174], [-0.811, 2.683, 17.196], [-6.48, 7.528, 17.194], [-4.206, 9.142, 17.194], [-3.826, 6.46, 17.193], [-3.451, 3.744, 17.205], [-6.094, 4.825, 17.195], [-1.208, 5.382, 17.209], [1.464, 4.284, 17.224], [1.082, 7.011, 17.22], [-2.59, 9.293, 18.621], [0.026, 8.228, 18.62], [2.707, 7.154, 18.651], [-4.862, 7.691, 18.651], [-2.219, 6.627, 18.617], [0.424, 5.537, 18.686], [-5.231, 10.386, 18.643], [-4.482, 5.003, 18.654], [-1.836, 3.92, 18.652], [0.802, 2.84, 18.651], [-7.14, 6.077, 18.648], [-6.115, 4.831, 20.1], [-3.469, 3.756, 20.092], [-0.817, 2.677, 20.119], [-4.225, 9.135, 20.106], [-1.585, 8.061, 20.103], [1.068, 6.983, 20.114], [3.712, 5.905, 20.118], [-3.849, 6.446, 20.111], [-1.201, 5.371, 20.111], [1.447, 4.291, 20.122], [-6.489, 7.519, 20.114], [-2.624, 9.307, 21.556], [0.043, 8.227, 21.532], [2.683, 7.148, 21.58], [-4.873, 7.692, 21.591], [-2.234, 6.601, 21.55], [0.416, 5.53, 21.598], [-5.244, 10.375, 21.585], [-4.502, 4.997, 21.568], [-1.844, 3.92, 21.571], [0.797, 2.848, 21.575], [-7.134, 6.07, 21.579]]}, "structure_relaxed_in_r2scan": {"lattice_angstrom": [[4.154, 5.92, 0.0], [-8.308, 5.92, 0.0], [-0.07, -2.843, 38.953]], "species": ["N", "N", "N", "N", "N", "N", "N", "N", "N", "N", "N", "W", "W", "W", "W", "W", "W", "W", "W", "W", "W", "W", "N", "N", "N", "N", "N", "N", "N", "N", "N", "N", "N", "Ga", "Ga", "In", "As", "Ga", "As", "As", "As", "In", "As", "In", "In", "Ga", "Ga", "Ga", "As", "As", "As", "As", "In", "As", "In", "As", "In", "Ga", "As", "Ga", "As", "Ga", "As", "As", "In", "As", "In", "As", "In", "Ga", "As", "Ga", "As", "Ga", "As", "As", "In", "As", "In", "As", "In", "Ga", "As", "Ga", "As", "Ga", "As", "As", "As", "As", "In", "In", "In", "Ga", "Ga", "Ga", "As", "As", "As", "In", "As", "As", "As", "In", "In", "As", "As", "Ga", "Ga", "N", "N", "N", "N", "N", "N", "N", "N", "N", "N", "N", "W", "W", "W", "W", "W", "W", "W", "W", "W", "W", "W", "N", "N", "N", "N", "N", "N", "N", "N", "N", "N", "N", "W", "W", "W", "W", "W", "W", "W", "W", "W", "W", "W", "N", "N", "N", "N", "N", "N", "N", "N", "N", "N", "N", "W", "W", "W", "W", "W", "W", "W", "W", "W", "W", "W"], "cartesian_positions_angstrom": [[-5.674, 4.975, -15.873], [-3.372, 6.604, -15.891], [-3.008, 3.886, -15.85], [-0.372, 2.829, -15.825], [1.917, 4.445, -15.829], [-0.748, 5.52, -15.848], [-3.802, 9.298, -15.819], [-1.1, 8.197, -15.832], [-6.043, 7.663, -15.859], [1.531, 7.165, -15.788], [-4.162, 11.964, -15.793], [-4.033, 5.154, -14.523], [0.884, 5.707, -14.443], [-2.15, 9.452, -14.46], [-6.668, 6.212, -14.411], [1.249, 3.0, -14.42], [-4.418, 7.838, -14.428], [-1.397, 4.077, -14.392], [-1.75, 6.751, -14.41], [-1.0, 1.414, -14.381], [0.501, 8.395, -14.342], [-4.797, 10.519, -14.333], [-5.624, 4.954, -13.201], [-1.147, 8.21, -13.176], [-4.121, 11.968, -13.142], [-0.72, 5.509, -13.144], [-3.75, 9.251, -13.158], [-3.074, 3.968, -13.132], [1.831, 4.44, -13.132], [-6.042, 7.659, -13.125], [-0.334, 2.895, -13.118], [1.549, 7.154, -13.101], [-3.413, 6.574, -13.141], [0.322, 4.564, -11.77], [-4.247, 5.181, -11.803], [-2.67, 8.089, -11.585], [-6.013, 7.24, -11.273], [-0.015, 0.381, -11.222], [1.718, 6.83, -11.241], [-4.09, 4.58, -9.39], [-0.107, 4.346, -9.342], [-2.198, 2.802, -9.439], [-4.122, 10.621, -9.276], [-6.146, 8.993, -9.307], [-2.068, 9.012, -9.114], [-0.003, 5.863, -7.3], [-4.165, 5.952, -7.258], [-4.172, 11.887, -7.213], [-6.22, 7.308, -7.296], [2.03, 7.261, -7.276], [-2.06, 7.246, -7.233], [-4.154, 4.557, -5.193], [-2.077, 8.88, -5.193], [-4.154, 10.478, -5.193], [-6.231, 8.88, -5.193], [0.0, 4.557, -5.193], [-2.077, 2.96, -5.193], [-4.154, 5.92, -3.116], [-2.077, 7.283, -3.116], [-8.308, 5.92, -3.116], [-6.231, 7.283, -3.116], [0.0, 5.92, -3.116], [2.077, 7.283, -3.116], [-4.154, 4.557, -1.038], [-2.077, 8.88, -1.038], [-4.154, 10.478, -1.038], [-6.231, 8.88, -1.038], [0.0, 4.557, -1.038], [-2.077, 2.96, -1.038], [-4.154, 5.92, 1.038], [-2.077, 7.283, 1.038], [-8.308, 5.92, 1.038], [-6.231, 7.283, 1.038], [0.0, 5.92, 1.038], [2.077, 7.283, 1.038], [-4.154, 4.557, 3.116], [-2.077, 8.88, 3.116], [-4.154, 10.478, 3.116], [-6.231, 8.88, 3.116], [0.0, 4.557, 3.116], [-2.077, 2.96, 3.116], [-4.154, 5.92, 5.193], [-2.077, 7.283, 5.193], [-8.308, 5.92, 5.193], [-6.231, 7.283, 5.193], [0.0, 5.92, 5.193], [2.077, 7.283, 5.193], [-4.156, 10.458, 7.21], [-4.151, 4.48, 7.211], [-0.028, 4.58, 7.256], [-6.25, 8.901, 7.231], [-2.058, 2.883, 7.373], [-2.109, 8.828, 7.372], [-4.237, 11.888, 9.205], [0.007, 6.13, 9.206], [-4.112, 5.807, 9.273], [-6.215, 7.202, 9.244], [-2.159, 7.308, 9.556], [2.089, 7.42, 9.614], [-6.212, 9.222, 10.926], [-0.13, 4.576, 11.139], [-4.14, 4.158, 11.236], [-3.913, 10.343, 11.207], [-2.024, 8.47, 12.193], [-2.034, 3.137, 12.555], [3.714, 6.307, 12.594], [-6.487, 7.306, 12.648], [-4.841, 5.546, 13.012], [0.453, 5.533, 13.215], [-1.567, 8.069, 14.405], [1.069, 6.949, 14.453], [-0.84, 2.688, 14.462], [3.758, 5.911, 14.434], [-3.852, 6.431, 14.457], [-6.048, 4.849, 14.477], [-3.41, 3.745, 14.492], [-1.132, 5.36, 14.481], [1.43, 4.324, 14.484], [-4.196, 9.128, 14.49], [-6.492, 7.525, 14.488], [-2.196, 6.617, 15.657], [0.061, 8.224, 15.69], [-5.216, 10.368, 15.678], [-2.58, 9.308, 15.693], [0.798, 2.861, 15.708], [2.696, 7.16, 15.727], [-1.822, 3.929, 15.754], [-4.841, 7.704, 15.738], [-7.104, 6.067, 15.748], [-4.445, 4.981, 15.78], [0.433, 5.546, 15.859], [-1.57, 8.052, 17.124], [3.708, 5.894, 17.141], [-0.801, 2.672, 17.154], [-6.488, 7.531, 17.15], [-4.203, 9.141, 17.144], [-3.811, 6.451, 17.159], [-3.449, 3.743, 17.199], [-6.087, 4.809, 17.17], [-1.22, 5.386, 17.175], [1.48, 4.277, 17.186], [1.08, 7.008, 17.193], [-2.496, 9.295, 18.676], [0.02, 8.22, 18.618], [2.797, 7.18, 18.702], [-4.791, 7.676, 18.668], [-2.217, 6.65, 18.61], [0.518, 5.53, 18.723], [-5.23, 10.396, 18.617], [-4.435, 5.047, 18.684], [-1.787, 3.892, 18.65], [0.802, 2.882, 18.647], [-7.13, 6.05, 18.624], [-6.059, 4.841, 20.128], [-3.405, 3.777, 20.102], [-0.766, 2.688, 20.185], [-4.178, 9.161, 20.043], [-1.537, 8.092, 20.192], [1.128, 7.019, 20.074], [3.773, 5.927, 20.156], [-3.8, 6.477, 20.195], [-1.156, 5.399, 20.048], [1.501, 4.321, 20.224], [-6.448, 7.533, 20.038], [-2.638, 9.307, 21.636], [0.154, 8.233, 21.531], [2.687, 7.132, 21.653], [-4.87, 7.735, 21.667], [-2.127, 6.591, 21.564], [0.421, 5.547, 21.678], [-5.13, 10.372, 21.58], [-4.467, 4.988, 21.619], [-1.805, 3.978, 21.596], [0.876, 2.819, 21.596], [-7.053, 6.121, 21.576]]}}, {"contact_face": "(0001)", "contact_strains_percent": [1.1, -5.7], "area_angstrom2": 73.8, "formula": "As38Ga22In21N55W44", "electron_barrier_eV": -0.05, "hole_barrier_eV": 0.57, "interface_energy_J_per_m2": -0.61, "k_mesh": [4, 4, 1], "largest_force_eV_per_angstrom": 0.1, "relaxation_settled": true, "thickest_mixed_layer_angstrom": 0.0, "contact_atoms": 99, "contact_atoms_over_3.6_angstrom_from_the_semiconductors": 63, "structure_from_the_learned_potential": {"lattice_angstrom": [[4.154, 5.92, 0.0], [-8.308, 5.92, 0.0], [1.845, -5.12, 40.808]], "species": ["N", "N", "N", "N", "N", "N", "N", "N", "N", "N", "N", "W", "W", "W", "W", "W", "W", "W", "W", "W", "W", "W", "N", "N", "N", "N", "N", "N", "N", "N", "N", "N", "N", "Ga", "In", "In", "In", "As", "As", "As", "Ga", "Ga", "As", "As", "Ga", "As", "As", "In", "As", "In", "In", "Ga", "Ga", "Ga", "As", "As", "As", "As", "In", "As", "In", "As", "In", "Ga", "As", "Ga", "As", "Ga", "As", "As", "In", "As", "In", "As", "In", "Ga", "As", "Ga", "As", "Ga", "As", "As", "In", "As", "In", "As", "In", "Ga", "As", "Ga", "As", "Ga", "As", "As", "As", "As", "In", "In", "In", "Ga", "Ga", "Ga", "As", "As", "As", "As", "As", "As", "In", "In", "In", "Ga", "Ga", "Ga", "N", "N", "N", "N", "N", "N", "N", "N", "N", "N", "N", "W", "W", "W", "W", "W", "W", "W", "W", "W", "W", "W", "N", "N", "N", "N", "N", "N", "N", "N", "N", "N", "N", "W", "W", "W", "W", "W", "W", "W", "W", "W", "W", "W", "N", "N", "N", "N", "N", "N", "N", "N", "N", "N", "N", "W", "W", "W", "W", "W", "W", "W", "W", "W", "W", "W"], "cartesian_positions_angstrom": [[-0.244, 2.526, -18.083], [-2.144, 4.703, -18.066], [1.242, 7.903, -18.074], [-5.924, 9.002, -18.066], [-4.038, 6.839, -18.07], [-3.27, 9.526, -18.053], [-1.387, 7.381, -18.048], [-6.684, 6.292, -18.048], [-4.787, 4.149, -18.043], [3.136, 5.766, -18.023], [0.495, 5.226, -18.005], [-1.763, 3.081, -16.673], [-5.542, 7.407, -16.634], [-2.905, 7.926, -16.606], [-4.777, 10.071, -16.602], [-3.647, 5.246, -16.587], [0.879, 3.608, -16.578], [-0.245, 8.463, -16.576], [-6.288, 4.689, -16.564], [-1.019, 5.777, -16.54], [0.116, 0.926, -16.546], [1.631, 6.303, -16.522], [-0.296, 2.521, -15.376], [-2.157, 4.645, -15.367], [1.278, 7.928, -15.347], [-6.656, 6.288, -15.337], [3.139, 5.725, -15.315], [-1.407, 7.39, -15.321], [-5.901, 8.981, -15.326], [-3.27, 9.498, -15.31], [-4.746, 4.157, -15.307], [-4.064, 6.845, -15.307], [0.46, 5.18, -15.246], [-5.464, 6.593, -13.864], [-1.871, 3.089, -13.605], [-2.34, 8.39, -13.555], [-5.198, 10.354, -13.48], [0.381, 4.627, -13.391], [-4.525, 4.225, -13.322], [-6.208, 7.238, -11.593], [0.053, 6.145, -11.504], [-4.149, 11.781, -11.427], [2.182, 7.431, -11.481], [-2.251, 7.095, -11.352], [-4.295, 5.781, -11.1], [0.032, 4.686, -9.437], [-4.143, 10.506, -9.334], [-6.246, 8.959, -9.44], [-4.181, 4.382, -9.179], [-1.964, 3.002, -9.342], [-2.167, 8.807, -9.332], [0.029, 5.927, -7.266], [-4.186, 5.923, -7.22], [-4.148, 11.858, -7.236], [-6.239, 7.322, -7.35], [2.105, 7.304, -7.284], [-2.092, 7.241, -7.258], [-4.154, 4.557, -5.193], [-2.077, 8.88, -5.193], [-4.154, 10.478, -5.193], [-6.231, 8.88, -5.193], [0.0, 4.557, -5.193], [-2.077, 2.96, -5.193], [-4.154, 5.92, -3.116], [-2.077, 7.283, -3.116], [-8.308, 5.92, -3.116], [-6.231, 7.283, -3.116], [0.0, 5.92, -3.116], [2.077, 7.283, -3.116], [-4.154, 4.557, -1.038], [-2.077, 8.88, -1.038], [-4.154, 10.478, -1.038], [-6.231, 8.88, -1.038], [0.0, 4.557, -1.038], [-2.077, 2.96, -1.038], [-4.154, 5.92, 1.038], [-2.077, 7.283, 1.038], [-8.308, 5.92, 1.038], [-6.231, 7.283, 1.038], [0.0, 5.92, 1.038], [2.077, 7.283, 1.038], [-4.154, 4.557, 3.116], [-2.077, 8.88, 3.116], [-4.154, 10.478, 3.116], [-6.231, 8.88, 3.116], [0.0, 4.557, 3.116], [-2.077, 2.96, 3.116], [-4.154, 5.92, 5.193], [-2.077, 7.283, 5.193], [-8.308, 5.92, 5.193], [-6.231, 7.283, 5.193], [0.0, 5.92, 5.193], [2.077, 7.283, 5.193], [-0.028, 4.513, 7.204], [-4.139, 10.443, 7.194], [-4.16, 4.496, 7.191], [-6.226, 8.861, 7.305], [-2.096, 2.886, 7.365], [-2.086, 8.804, 7.377], [-4.108, 11.861, 9.163], [-4.172, 5.911, 9.16], [-0.04, 5.868, 9.231], [2.047, 7.199, 9.514], [-2.117, 7.244, 9.585], [-6.176, 7.32, 9.44], [-4.162, 4.202, 11.008], [-0.047, 4.169, 11.048], [-4.192, 10.583, 11.222], [-2.261, 8.926, 11.82], [-2.118, 2.63, 11.924], [-6.123, 8.802, 11.889], [-7.524, 6.457, 12.779], [-0.26, 5.531, 12.949], [-4.329, 5.447, 12.98], [-5.961, 5.994, 14.141], [1.976, 7.685, 14.102], [-5.238, 8.702, 14.162], [0.464, 2.187, 14.213], [-2.53, 9.206, 14.139], [-0.652, 7.03, 14.165], [-3.337, 6.54, 14.188], [1.177, 4.964, 14.239], [-1.415, 4.44, 14.252], [-4.06, 3.891, 14.235], [-4.426, 11.441, 14.248], [0.474, 8.183, 15.384], [-2.176, 7.64, 15.388], [-1.044, 2.803, 15.42], [-4.065, 9.789, 15.394], [1.594, 3.342, 15.429], [-4.837, 7.127, 15.446], [2.35, 6.059, 15.434], [-1.434, 10.318, 15.467], [-2.926, 4.96, 15.524], [-7.451, 6.574, 15.541], [-0.29, 5.495, 15.595], [1.965, 7.645, 16.883], [-5.207, 8.721, 16.9], [-2.571, 9.241, 16.901], [-3.317, 6.581, 16.914], [0.46, 2.264, 16.93], [-0.679, 7.13, 16.914], [-5.947, 6.017, 16.941], [-4.074, 3.864, 16.947], [-4.452, 11.409, 16.948], [1.237, 4.95, 16.958], [-1.434, 4.395, 16.99], [1.606, 3.352, 18.374], [-7.462, 6.596, 18.408], [-4.065, 9.807, 18.347], [-0.289, 5.526, 18.422], [-1.047, 2.802, 18.371], [2.354, 6.072, 18.376], [-2.185, 7.677, 18.361], [-2.943, 4.985, 18.404], [0.473, 8.196, 18.351], [-4.817, 7.14, 18.38], [-1.429, 10.347, 18.384], [-5.204, 8.719, 19.842], [-5.96, 6.034, 19.852], [-2.563, 9.262, 19.847], [1.215, 4.955, 19.843], [0.46, 2.26, 19.85], [-4.449, 11.413, 19.85], [-0.679, 7.108, 19.836], [-1.431, 4.418, 19.858], [1.966, 7.646, 19.842], [-3.322, 6.573, 19.846], [-4.076, 3.878, 19.848], [1.59, 3.366, 21.303], [-7.459, 6.597, 21.331], [-4.068, 9.824, 21.276], [-0.288, 5.521, 21.327], [-1.046, 2.821, 21.293], [2.345, 6.057, 21.301], [-2.181, 7.654, 21.31], [-2.939, 4.996, 21.309], [0.455, 8.199, 21.281], [-4.829, 7.116, 21.332], [-1.429, 10.38, 21.305]]}, "structure_relaxed_in_r2scan": {"lattice_angstrom": [[4.154, 5.92, 0.0], [-8.308, 5.92, 0.0], [1.888, -5.025, 40.866]], "species": ["N", "N", "N", "N", "N", "N", "N", "N", "N", "N", "N", "W", "W", "W", "W", "W", "W", "W", "W", "W", "W", "W", "N", "N", "N", "N", "N", "N", "N", "N", "N", "N", "N", "Ga", "In", "In", "In", "As", "As", "As", "Ga", "Ga", "As", "As", "Ga", "As", "As", "In", "As", "In", "In", "Ga", "Ga", "Ga", "As", "As", "As", "As", "In", "As", "In", "As", "In", "Ga", "As", "Ga", "As", "Ga", "As", "As", "In", "As", "In", "As", "In", "Ga", "As", "Ga", "As", "Ga", "As", "As", "In", "As", "In", "As", "In", "Ga", "As", "Ga", "As", "Ga", "As", "As", "As", "As", "In", "In", "In", "Ga", "Ga", "Ga", "As", "As", "As", "As", "As", "As", "In", "In", "In", "Ga", "Ga", "Ga", "N", "N", "N", "N", "N", "N", "N", "N", "N", "N", "N", "W", "W", "W", "W", "W", "W", "W", "W", "W", "W", "W", "N", "N", "N", "N", "N", "N", "N", "N", "N", "N", "N", "W", "W", "W", "W", "W", "W", "W", "W", "W", "W", "W", "N", "N", "N", "N", "N", "N", "N", "N", "N", "N", "N", "W", "W", "W", "W", "W", "W", "W", "W", "W", "W", "W"], "cartesian_positions_angstrom": [[-0.256, 2.46, -18.089], [-2.15, 4.659, -18.096], [1.238, 7.838, -18.083], [-5.931, 8.961, -18.074], [-4.068, 6.786, -18.09], [-3.291, 9.478, -18.108], [-1.401, 7.313, -18.07], [-6.722, 6.26, -18.046], [-4.799, 4.104, -18.134], [3.133, 5.724, -17.992], [0.481, 5.183, -18.006], [-1.77, 3.031, -16.712], [-5.56, 7.362, -16.665], [-2.918, 7.869, -16.649], [-4.784, 10.027, -16.627], [-3.664, 5.18, -16.66], [0.869, 3.559, -16.599], [-0.259, 8.421, -16.649], [-6.308, 4.635, -16.664], [-1.033, 5.726, -16.569], [0.112, 0.873, -16.525], [1.616, 6.263, -16.553], [-0.306, 2.482, -15.4], [-2.178, 4.604, -15.425], [1.248, 7.899, -15.391], [-6.638, 6.226, -15.353], [3.122, 5.68, -15.323], [-1.411, 7.363, -15.369], [-5.91, 8.946, -15.365], [-3.25, 9.448, -15.359], [-4.802, 4.08, -15.482], [-4.073, 6.778, -15.389], [0.445, 5.148, -15.261], [-5.312, 6.288, -13.905], [-1.985, 3.152, -13.643], [-2.05, 8.602, -13.629], [-5.265, 10.272, -13.497], [0.339, 4.598, -13.41], [-4.332, 4.339, -12.826], [-6.199, 7.231, -11.667], [-0.001, 6.172, -11.536], [-4.153, 11.764, -11.464], [2.159, 7.42, -11.533], [-2.274, 7.209, -11.408], [-4.311, 5.813, -10.932], [0.029, 4.688, -9.475], [-4.154, 10.504, -9.333], [-6.246, 8.931, -9.514], [-4.147, 4.437, -9.011], [-1.981, 3.001, -9.388], [-2.12, 8.864, -9.368], [0.021, 5.928, -7.293], [-4.178, 5.98, -7.152], [-4.154, 11.856, -7.255], [-6.249, 7.344, -7.358], [2.101, 7.311, -7.298], [-2.083, 7.279, -7.273], [-4.154, 4.557, -5.193], [-2.077, 8.88, -5.193], [-4.154, 10.478, -5.193], [-6.231, 8.88, -5.193], [0.0, 4.557, -5.193], [-2.077, 2.96, -5.193], [-4.154, 5.92, -3.116], [-2.077, 7.283, -3.116], [-8.308, 5.92, -3.116], [-6.231, 7.283, -3.116], [0.0, 5.92, -3.116], [2.077, 7.283, -3.116], [-4.154, 4.557, -1.038], [-2.077, 8.88, -1.038], [-4.154, 10.478, -1.038], [-6.231, 8.88, -1.038], [0.0, 4.557, -1.038], [-2.077, 2.96, -1.038], [-4.154, 5.92, 1.038], [-2.077, 7.283, 1.038], [-8.308, 5.92, 1.038], [-6.231, 7.283, 1.038], [0.0, 5.92, 1.038], [2.077, 7.283, 1.038], [-4.154, 4.557, 3.116], [-2.077, 8.88, 3.116], [-4.154, 10.478, 3.116], [-6.231, 8.88, 3.116], [0.0, 4.557, 3.116], [-2.077, 2.96, 3.116], [-4.154, 5.92, 5.193], [-2.077, 7.283, 5.193], [-8.308, 5.92, 5.193], [-6.231, 7.283, 5.193], [0.0, 5.92, 5.193], [2.077, 7.283, 5.193], [-0.034, 4.508, 7.21], [-4.155, 10.42, 7.178], [-4.159, 4.485, 7.191], [-6.24, 8.841, 7.309], [-2.099, 2.871, 7.383], [-2.093, 8.797, 7.387], [-4.114, 11.786, 9.185], [-4.196, 5.92, 9.15], [-0.073, 5.86, 9.243], [2.042, 7.159, 9.513], [-2.133, 7.249, 9.592], [-6.222, 7.288, 9.41], [-4.144, 4.218, 11.004], [-0.067, 4.166, 11.058], [-4.304, 10.461, 11.218], [-2.258, 9.0, 11.814], [-2.107, 2.595, 11.921], [-6.221, 8.666, 11.927], [-7.543, 6.378, 12.686], [-0.261, 5.52, 12.955], [-4.302, 5.467, 12.958], [-5.923, 6.033, 14.13], [1.997, 7.74, 14.086], [-5.22, 8.748, 14.134], [0.473, 2.289, 14.242], [-2.507, 9.274, 14.11], [-0.637, 7.075, 14.144], [-3.315, 6.566, 14.174], [1.193, 5.024, 14.226], [-1.412, 4.498, 14.265], [-4.048, 3.957, 14.233], [-4.412, 11.52, 14.21], [0.481, 8.242, 15.361], [-2.168, 7.692, 15.383], [-1.025, 2.871, 15.428], [-4.048, 9.857, 15.339], [1.607, 3.41, 15.432], [-4.812, 7.183, 15.42], [2.37, 6.114, 15.412], [-1.42, 10.375, 15.472], [-2.915, 5.011, 15.538], [-7.44, 6.65, 15.517], [-0.27, 5.563, 15.591], [1.98, 7.702, 16.81], [-5.178, 8.792, 16.805], [-2.58, 9.294, 16.816], [-3.305, 6.647, 16.875], [0.476, 2.34, 16.902], [-0.666, 7.201, 16.855], [-5.931, 6.074, 16.908], [-4.073, 3.901, 16.93], [-4.435, 11.459, 16.907], [1.254, 5.009, 16.939], [-1.42, 4.441, 16.975], [1.682, 3.356, 18.394], [-7.423, 6.626, 18.398], [-4.05, 9.768, 18.307], [-0.291, 5.572, 18.41], [-1.06, 2.821, 18.388], [2.359, 6.17, 18.358], [-2.143, 7.773, 18.388], [-2.93, 4.996, 18.411], [0.533, 8.174, 18.315], [-4.811, 7.224, 18.319], [-1.441, 10.389, 18.406], [-5.201, 8.734, 19.939], [-5.918, 6.063, 19.858], [-2.551, 9.289, 19.881], [1.241, 4.971, 19.815], [0.467, 2.284, 19.836], [-4.413, 11.434, 19.852], [-0.662, 7.153, 19.836], [-1.415, 4.433, 19.87], [1.981, 7.662, 19.915], [-3.312, 6.618, 19.75], [-4.069, 3.913, 19.9], [1.595, 3.369, 21.337], [-7.43, 6.631, 21.342], [-4.04, 9.875, 21.295], [-0.258, 5.588, 21.301], [-1.0, 2.808, 21.335], [2.402, 6.06, 21.288], [-2.171, 7.631, 21.377], [-2.934, 5.066, 21.333], [0.449, 8.233, 21.293], [-4.753, 7.101, 21.307], [-1.391, 10.4, 21.359]]}}], "notes_on_the_results": {"notes": ["at electron barriers under 0.17 eV the Fermi level is inside r²SCAN's own conduction band, whose electrons may hold the barrier up", "a negative interface energy may mean that the two crystals gain by reacting, or may come from where a free chemical potential was put in its range. The barrier is that of the arrangements found, and another search could give a different one", "the search could add or remove atoms at the chemical potentials given, as if from a reservoir, and the interface energy includes what that gained; had the two crystals been their only source, with pure elements left over or the alloy's proportions shifted, the same cells would give −0.29 J/m², or less if those elements reacted in turn", "the calculated gap is 0.2 to 0.4 eV narrower than the measured one"]}, "run_times": ["structure search with the learned potential PET-MAD, 6 runs (119 to 233 atoms): 757 to 1,184 s each on 16 vCPUs (AMD EPYC).", "r²SCAN relaxation in our DFT code, 3 runs (175 to 180 atoms): 579 to 1,292 s each on 16 vCPUs (AMD EPYC, Intel Xeon).", "r²SCAN single point in our DFT code (177 atoms): 388 s on 60 vCPUs (AMD EPYC).", "r²SCAN single point in our DFT code, 2 runs (175 to 180 atoms): 274 to 322 s each on 60 vCPUs (Intel Xeon)."]}